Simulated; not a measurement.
{"formula": "Hf2Pd4In3", "space_group": "P-3m1", "property": "plasma frequency and Fermi velocity", "method": {"name": "r²SCAN", "program": "The DFT code and BoltzTraP2 26.3.1", "known_error": "In our tests on 28 metals, its plasma frequencies missed the measured ones by 13% in the median and were mostly too high, most of all in the magnets Fe and FeSn, at 1.7 and 2.6 times the measured."}, "notes": ["BoltzTraP2 interpolated the bands from 161 irreducible k-points. The sums over the Fermi surface are at 300 K, without spin–orbit coupling. The plasma frequency is Drude's, unscreened. All electrons are taken to have one mean free path λ, which isn't calculated. Correlations that make electrons heavier are left out."], "structure": {"cell": {"a": 4.661, "c": 8.683}, "sites": [["Hf", "2d", "1/3", "2/3", 0.2132], ["Pd", "2c", 0, 0, 0.3339], ["Pd", "2d", "1/3", "2/3", 0.8968], ["In", "1a", 0, 0, 0], ["In", "2d", "1/3", "2/3", 0.5789]], "relaxed_in": "r²SCAN", "starting_structure": "a calculated one from the Alexandria database"}, "values": {"plasma_frequency_eV": 3.31, "rms_fermi_velocity_1e5_m_per_s": 4.01, "resistivity_times_mean_free_path_1e-16_ohm_m2": 19.8, "lowest_plasma_frequency_eV": 3.0, "highest_plasma_frequency_eV": 3.45, "resistivity_times_mean_free_path_along_best_axis_1e-16_ohm_m2": 18.1, "resistivity_times_mean_free_path_along_worst_axis_1e-16_ohm_m2": 24.5}, "ground_state": {"method": "r²SCAN", "program": "dft", "energy_above_hull_meV_per_atom": 93, "magnetic_order": "none"}, "notes_on_the_results": {"notes": ["The plasma frequency is 3.45 eV in the ab plane and 3.00 along c, with a root mean square of 3.31. On their own k-mesh, these sums have 0.47 states per eV and atom at the Fermi level.", "The resistivity times λ is 18.1 × 10⁻¹⁶ Ω m² in the ab plane and 24.5 along c, with a harmonic mean of 19.8."]}, "run_times": {"this_property": ["r²SCAN single point with band energies (9 atoms, 375 k-points, bands at 69 k-points): 33 s on 4 vCPUs (Intel Xeon).", "r²SCAN single point with band energies, 2 runs (9 atoms, 375 k-points): 18 s (bands at 161 k-points) and 21 s (bands at 320 k-points) on 16 vCPUs (Intel Xeon).", "BoltzTraP2, band interpolation and Boltzmann transport, 2 runs (9 atoms, 6 bands): 4 s (69 irreducible k-points) and 4 s (161 irreducible k-points) on 4 vCPUs (AMD EPYC).", "Together these used 13 vCPU-minutes."]}}